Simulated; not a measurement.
{"formula": "Cs2SO4", "space_group": "Pnma", "property": "the optical frequencies, with the atoms that move in each", "method": {"name": "lattice dynamics at Γ, starting from the crystal as relaxed in BLYP", "program": "our DFT code", "run_in": "BLYP", "as_run": ["Our DFT code calculated the vibrations at Γ by perturbation theory in BLYP, for the relaxed crystal."], "in_general": "The harmonic frequencies at the zone centre of the primitive cell are calculated in the ground state's own method and magnetic order, for a metal or an insulator. They leave out the longitudinal shift, anharmonicity and the rest of the zone, so they can't show that a crystal is stable. Against 15 or more crystals' measurements, r²SCAN's and HSE06's highest frequency was typically 2 or 3% off, more if soft. Our DFT code gives the force constants, or VASP the forces on displaced atoms, from which our own scripts take them. The scripts impose the crystal's symmetry and the acoustic sum rule, and find the modes."}, "notes": ["Our DFT code calculated the vibrations at Γ by perturbation theory in BLYP, for the relaxed crystal."], "structure": {"cell": {"a": 8.592, "b": 6.456, "c": 11.435}, "sites": [["Cs", "4c", 0.0019, 0.25, 0.1974], ["Cs", "4c", 0.3267, 0.25, 0.9138], ["S", "4c", 0.265, 0.25, 0.5851], ["O", "4c", 0.2026, 0.25, 0.4611], ["O", "4c", 0.4399, 0.25, 0.5836], ["O", "8d", 0.2066, 0.0588, 0.6475]], "relaxed_in": "BLYP", "starting_structure": "a measured one from the Crystallography Open Database"}, "values": {"lowest_optical_vibration_at_Γ_in_cm⁻¹": 27, "highest_vibration_at_Γ_without_the_longitudinal_shift_in_cm⁻¹": 1051}, "notes_on_the_results": {"notes": ["Optical vibrations at Γ in cm⁻¹, each with the element that has the largest share of its kinetic energy: 27 (71% Cs), 31 (55% Cs), 34 (91% Cs), 34 (98% Cs), 36 (95% Cs), 37 (83% Cs), 43 (98% Cs), 43 (89% Cs), 44 (96% Cs), 46 (98% Cs), 48 (95% Cs), 50 (49% O), 50 (87% Cs), 51 (70% Cs), 53 (89% Cs), 53 (97% Cs), 55 (86% Cs), 56 (79% Cs), 62 (56% O), 62 (84% Cs), 64 (56% Cs), 68 (56% Cs), 70 (79% Cs), 73 (72% O), 75 (89% O), 75 (86% O), 76 (57% Cs), 76 (48% O), 77 (57% O), 80 (78% O), 80 (86% O), 80 (82% O), 82 (88% O), 86 (87% O), 88 (68% O), 88 (89% O), 89 (66% O), 89 (76% O), 90 (56% O), 94 (85% O), 95 (61% O), 95 (88% O), 98 (52% O), 105 (66% O), 119 (60% O), 408 (100% O), 411 (100% O), 411 (100% O), 412 (100% O), 412 (100% O), 414 (100% O), 414 (100% O), 414 (100% O), 564 (79% O), 565 (79% O), 566 (80% O), 567 (79% O), 567 (79% O), 567 (79% O), 568 (79% O), 568 (79% O), 569 (79% O), 570 (82% O), 570 (80% O), 575 (81% O), 883 (100% O), 883 (100% O), 884 (100% O), 884 (100% O), 988 (53% O), 992 (53% O), 997 (53% O), 998 (53% O), 998 (53% O), 998 (53% O), 999 (53% O), 1018 (54% O), 1030 (54% O), 1034 (53% O), 1037 (53% O), 1051 (53% O). In a polar crystal these are the transverse frequencies.", "Each element's frequency in cm⁻¹, if one of its atoms moved in every primitive cell, all in step, with the other atoms held, as a root mean square over sites and directions: Cs 54, S 740 and O 544. The root mean square of all the frequencies at Γ, with the three acoustic ones as zero, is 498 cm⁻¹."]}, "run_times": {"this_calculation": ["Our DFT code, BLYP DFPT Γ-point phonons with their ground state (28 atoms, 18 k-points): 6.0 min on 16 vCPUs (AMD EPYC)."]}}